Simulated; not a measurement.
{"formula": "Na2LaHgF8", "space_group": "P-1", "property": "orbital make-up of the electronic states", "method": {"name": "r²SCAN, with Löwdin's projections of the states", "program": "our DFT code", "known_error": "In our tests on 61 crystals, our DFT code and VASP agreed within 0.05 eV on a centre and 1 point on a share nine times in ten, but another choice of orbitals often changes a share by 10 to 60% of itself, and typically moves a centre by 0.1 eV, or by 0.3 for an early metal's d and 0.7 for a metal's p."}, "notes": ["Our DFT code projects the states on free atoms' orbitals, made orthogonal by Löwdin's method, and our own script averages over energy, so counts and shares are approximate.", "A shell's centre is the mean energy of the middle 80% of its filled states, over all its element's atoms, and its marks are the means around their 10% and 90% points. Its count includes its share of the bonds, so a formally empty shell has one too.", "What a shell has below the lowest energy that is counted, as in the 2s bands of N, O and F, is left out, so its count can be short.", "Energies are from the valence-band top, and states are counted down to −12 eV, or −17 for Hg 5d. A shell may have gaps between its marks, so its centre is a mean and needn't be a level. Weight in a distant band can pull a mark far out, and the centre too.", "The shares of the highest filled and the lowest empty state are means over any states that are degenerate with them. Those within 0.3 eV can differ, since a flatter band nearby can outweigh that state.", "The rest of the states lies in shells that aren't named, such as most elements' outer s, or in no orbital, as between the atoms. Most metals' empty p shells aren't projected on, so their neighbours' counts and shares take in part of that weight.", "The d shell of La is wide enough to take in part of the neighbours' states, so its weight in the filled states can be too high.", "The f shell of La is empty in the free atom, so its count is mixed in from other states, and its weight in the filled states depends much on the projection.", "These states are calculated without spin–orbit coupling, which would split Hg 5d.", "The remaining notes are on the crystal's structure and ground state.", "r²SCAN can choose the wrong magnetic order, or give one to a crystal that really has none."], "caution": "The crystal's structure or ground state is in some doubt; see the notes after the results.", "values": {"filled_shells": {"La 5d": {"electrons_per_atom": 0.9, "centre_eV": -2.27, "lower_mark_eV": -3.2, "upper_mark_eV": -1.2}, "La 4f": {"electrons_per_atom": 0.2, "centre_eV": -1.36, "lower_mark_eV": -2.6, "upper_mark_eV": -0.5}, "Hg 5d": {"electrons_per_atom": 9.5, "centre_eV": -4.74, "lower_mark_eV": -6.0, "upper_mark_eV": -1.5}, "F 2p": {"electrons_per_atom": 5.6, "centre_eV": -1.72, "lower_mark_eV": -3.7, "upper_mark_eV": -0.6}}, "shares_within_0.3_eV_of_the_valence_band_top_percent": {"F 2p": 74, "Hg 5d": 24, "the rest": 2}, "shares_within_0.3_eV_of_the_conduction_band_bottom_percent": {"F 2p": 65, "Hg 5d": 32, "the rest": 2}, "shares_of_the_highest_filled_state_percent": {"F 2p": 72, "Hg 5d": 26, "the rest": 2}, "shares_of_the_lowest_empty_state_percent": {"F 2p": 64, "Hg 5d": 33, "La 5d": 1, "the rest": 2}, "other_spins_edge_below_the_valence_band_top_eV": 0.19, "other_spins_edge_above_the_conduction_band_bottom_eV": 3.75, "top_and_bottom_have_opposite_spins": true}, "structure": {"cell": {"a": 3.975, "b": 5.477, "c": 7.939, "alpha": 87.86, "beta": 90.05, "gamma": 86.91}, "sites": [["Na", "2i", 0.4951, 0.5033, 0.2582], ["La", "1a", 0, 0, 0], ["Hg", "1b", 0, 0, 0.5], ["F", "2i", 0.0287, 0.2703, 0.7645], ["F", "2i", 0.0453, 0.2128, 0.2768], ["F", "2i", 0.4287, 0.765, 0.4881], ["F", "2i", 0.4959, 0.2445, 0.0283]], "relaxed_in": "r²SCAN", "starting_structure": "a calculated one from the Alexandria database"}, "ground_state": {"method": "r²SCAN", "program": "our DFT code", "energy_above_hull_meV_per_atom": 49, "magnetic_order": "ferromagnetic", "kind_of_order_is_decided_in_this_method": false}, "notes_on_the_results": {"notes": ["The remaining notes are on the crystal's structure and ground state.", "The magnetic order is undecided, since the lowest states are too close to rank with confidence.", "The gap depends on the order: in r²SCAN and on the same k-points, another state, with opposed spins and no net moment, has a gap that is 0.08 eV wider.", "At its size, the gap in r²SCAN is typically 20 to 40% too narrow, by our tests, and can be under half the real one."]}, "run_times": {"this_property": ["Our DFT code, r²SCAN single point with density of states (12 atoms, 192 k-points, 980-point k-mesh for the density of states, spin-polarised): 2.5 min on 16 vCPUs (Intel Xeon)."]}}